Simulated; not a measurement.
{"formula": "Sc2CoGa2", "space_group": "C2/m", "property": "orbital make-up of the electronic states", "method": {"name": "r²SCAN, with Löwdin's projections of the states", "program": "our DFT code", "known_error": "In our tests on 61 crystals, our DFT code and VASP agreed within 0.05 eV on a centre and 1 point on a share nine times in ten, but another choice of orbitals often changes a share by 10 to 60% of itself, and typically moves a centre by 0.1 eV, or by 0.3 for an early metal's d and 0.7 for a metal's p."}, "notes": ["Our DFT code projects the states on free atoms' orbitals, made orthogonal by Löwdin's method, and our own script averages over energy, so counts and shares are approximate.", "A shell's centre is the mean energy of the middle 80% of its filled states, over all its element's atoms, and its marks are the means around their 10% and 90% points. Its count includes its share of the bonds, so a formally empty shell has one too.", "Energies are from the Fermi level, and states are counted down to −12 eV, or −17 for Sc 3d, Ga 4s and Ga 4p. A shell may have gaps between its marks, so its centre is a mean and needn't be a level. Weight in a distant band can pull a mark far out, and the centre too.", "Densities of states are of both spins, and are converged to about 5%, except beside narrow peaks and in dips. Those at the Fermi level are averaged over about 0.1 eV, so beside a steep edge they take in its tail.", "The rest of the states lies in shells that aren't named, such as most elements' outer s, or in no orbital, as between the atoms. Most metals' empty p shells aren't projected on, so their neighbours' counts and shares take in part of that weight.", "The d shell of Sc is wide enough to take in part of the neighbours' states, so its weight in the filled states and at the Fermi level can be too high.", "The remaining notes are on the crystal's structure and ground state.", "r²SCAN puts the magnetic metals Cr, Fe and Co too low in energy beside many of their compounds, so one that has been made can seem unstable, most of all where that element is among its competing phases."], "caution": "The crystal's structure or ground state is in some doubt; see the notes after the results.", "structure": {"cell": {"a": 10.191, "b": 3.717, "c": 10.134, "beta": 115.07}, "sites": [["Sc", "4i", 0.0063, 0, 0.3303], ["Sc", "4i", 0.193, 0, 0.1259], ["Co", "4i", 0.2933, 0, 0.6714], ["Ga", "4i", 0.3478, 0, 0.4453], ["Ga", "4i", 0.4701, 0, 0.1105]], "relaxed_in": "r²SCAN", "starting_structure": "a calculated one from the Alexandria database"}, "values": {"filled_shells": {"Sc 3d": {"electrons_per_atom": 1.8, "centre_eV": -1.71, "lower_mark_eV": -5.2, "upper_mark_eV": -0.3}, "Co 3d": {"electrons_per_atom": 7.9, "centre_eV": -1.68, "lower_mark_eV": -2.8, "upper_mark_eV": -0.6}, "Ga 4s": {"electrons_per_atom": 1.2, "centre_eV": -6.59, "lower_mark_eV": -8.6, "upper_mark_eV": -2.9}, "Ga 4p": {"electrons_per_atom": 2.6, "centre_eV": -2.46, "lower_mark_eV": -5.9, "upper_mark_eV": -0.5}}, "states_at_the_fermi_level_per_eV_per_atom": 0.52, "mean_states_per_eV_per_atom_in_ranges_from_the_fermi_level": {"−1.5 to 0 eV": 0.96, "−0.3 to 0 eV": 0.6, "0 to 0.3 eV": 0.63, "0 to 1.5 eV": 0.73}, "shares_at_the_fermi_level_percent": {"Sc 3d": 42, "Co 3d": 27, "Ga 4p": 24, "Ga 4s": 2, "the rest": 6}, "states_at_the_fermi_level_per_eV_per_atom_of_its_element": {"Sc 3d": 0.55, "Co 3d": 0.69, "Ga 4s": 0.02, "Ga 4p": 0.32}}, "ground_state": {"method": "r²SCAN", "program": "our DFT code", "energy_above_hull_meV_per_atom": 56, "magnetic_order": "antiferromagnetic"}, "notes_on_the_results": {"notes": ["Within 1.5 eV of the Fermi level the density of states, per eV and atom and averaged over about 0.1 eV, is highest (1.29) at −1.10 eV. It stays above half of that from −2.68 to −0.18 eV, which reaches beyond those 1.5 eV. Within 1.5 eV of the Fermi level it is lowest (0.51) at −0.05 eV.", "The remaining notes are on the crystal's structure and ground state.", "DFT often gives a metal weak moments that the real one lacks, so this one's may not be real."]}, "run_times": {"this_property": ["Our DFT code, r²SCAN single point with density of states (20 atoms, 140 k-points, 910-point k-mesh for the density of states, spin-polarised): 4.1 min on 16 vCPUs (AMD EPYC)."]}}